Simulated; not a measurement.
{"formula": "MgB2", "space_group": "P6/mmm", "property": "the elastic constants, and the bulk, shear and Young's moduli", "method": {"name": "small strains, starting from the crystal as relaxed in MS2", "program": "VASP 6.6.1", "run_in": "MS2", "as_run": ["VASP strained the relaxed crystal, in MS2."], "by_quantity": ["bulk modulus: MS2, Hill's mean"], "in_general": "The cell is strained slightly along each independent direction, its atoms are relaxed, and the elastic constants are read from the stresses, in the ground state's own method and magnetic order. The moduli are Hill's means for a dense polycrystal at 0 K. They say how a perfect crystal gives at first, and nothing of when it yields or breaks. Our DFT code, VASP or ABINIT gives the forces and stresses, and our own scripts fit the constants to them. Outside our DFT code they also relax the atoms, and they correct VASP's stress for its cutoff."}, "notes": ["VASP strained the relaxed crystal, in MS2."], "values": {"bulk_modulus_in_GPa": 155, "shear_modulus_in_GPa": 125, "Young's_modulus_in_GPa": 295}, "structure": {"cell": {"a": 3.066, "c": 3.486}, "sites": [["Mg", "1a", 0, 0, 0], ["B", "2d", "1/3", "2/3", 0.5]], "relaxed_in": "MS2", "starting_structure": "a measured one from the Crystallography Open Database"}, "notes_on_the_results": {"notes": ["Elastic constants in GPa (atoms relaxed under strains of about 2%, x along a and y in the plane of a and b): C₁₁ = 451, C₁₂ = 60.5, C₁₃ = 40.8, C₃₃ = 262, C₄₄ = 74.6.", "A polycrystal, by Hill's mean: bulk modulus 155 GPa, shear modulus 125 GPa, Young's modulus 295 GPa, Poisson's ratio 0.18."]}, "run_times": {"this_calculation": ["The learned potential PET-OMat, finite-difference Hessian to precondition DFT's relaxation, 4 runs (3 atoms): 1 to 11 s each on 4 vCPUs (Intel Xeon), summing to 24 s.", "VASP, MS2 relaxation in a fixed cell for the elastic constants, 4 runs (3 atoms, 12,096 k-points): from 20 s (1 step) to 5.7 min (4 steps) on 16 vCPUs, summing to 11 min.", "Together these used 3.0 vCPU-hours."]}}